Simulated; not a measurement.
{"subject": "A step of wet etching: the Si–Si bond of SiF₃–SiH₂PH₂, attacked in water by HF₂⁻, with 3 further water molecules", "context": "The cluster is a free molecule that stands for one site of phosphorus-doped silicon, with no lattice to hold it. The etchant is met in buffered and dilute HF. Clusters and etchants are crossed systematically, so this needn't be a workable etch, and one step's rate isn't a film's etch rate.", "cluster_smiles": "F[Si:1](F)(F)[SiH2:2]P", "etchant_smiles": "[F-:3].F", "numbered_atoms": "1 is the centre, 2 leaves it, and 3 or an atom like it attacks. Protons on N, O, S and halogens are free to move, so the names are of the starting forms.", "total_charge": -1, "method": {"search": "A learned potential (OrbMol-v2), with a correction for the solvent that we fitted to DFT, searched at random for the complexes, intermediates and saddles, with protons passing directly or by way of the other molecules. It kept only paths on which the named etchant breaks the named bond, though a water may bind the centre too, and which leave the cluster's other bonds whole. So an attack by another of the molecules, on another bond or on a capping group may be faster. Most of that search ran on a quicker network that we taught to copy the potential, which then refined the lowest. All structures are closed shells, so no path by way of radicals, or of the solid's own electrons and holes, was searched.", "structures_and_vibrations": "B3LYP-D4 in PySCF, in a C-PCM continuum of water with SMD's radii (but at least 2 Å for metals), then converged the lowest candidates, followed each saddle downhill to both its ends by relaxations in short steps, and gave the vibrations, by differences of its forces. Its basis is def2-SVP on H to F, and def2-TZVP on heavier atoms without the main groups' f functions, with diffuse functions on N, chalcogens and halogens. Every structure, vibration and energy here is from DFT or beyond. ", "energies": "Final energies are single points by PySCF, in the def2-TZVPD basis with density fitting, in SMD's continuum of water at 25 °C, with SMD18's radii for Br and I and at least 2 Å for each metal. Elements past Kr have def2's scalar-relativistic core potentials, and there is no other relativity, no spin–orbit coupling and no counterpoise correction. The second continuum is C-PCM, with 1.2 times the van der Waals radii (1.32 Å for H, and at least 2.4 Å for metals) and no surface tensions. The values in a vacuum are on the same structures. There most ions with two or more negative charges don't bind their last electrons, which only the basis holds in. CCSD(T) is a composite estimate of its basis limit in a vacuum, with ωB97M-V's solvation energy added: Hartree–Fock in quadruple zeta, MP2's correlation extrapolated from triple and quadruple zeta (both by PySCF), and Psi4's DLPNO-CCSD(T) less its local MP2 in triple zeta, with its normal cut-offs, but for a tight one on pairs and looser ones on triples. The bases are jun-cc-pV(n+d)Z for H, B to F and Al to Cl, cc-pwCVnZ for the d block, and aug-cc-pwCVnZ less its highest diffuse shell for the heavier p block, with core potentials from Cu on. The d block's outer cores and the heavier p block's d shells are correlated, and other cores are frozen. On 14 small reactions of ours, the local approximation was 0.014 eV (0.6% of their mean size) from canonical CCSD(T) on average, and at most 0.04 eV (3%), and bound every complex a little too weakly.", "charges_and_bond_orders": "Charges, Wiberg's bond orders (both in intrinsic atomic orbitals) and frontier levels are ωB97M-V's in SMD. Atoms are numbered by their lines in that point's own structure, and angles are in degrees.", "free_energies": "A free energy adds to each method's energy the zero-point and thermal terms of a rigid rotor and harmonic oscillator, with Grimme's free-rotor entropy for soft modes, at 1 mol/L. Each state is the lowest arrangement that was found for it, with no symmetry number or entropy of conformers, so values are for one bond. Changes of conformer and of hydrogen bonds, the moves of protons away from an intermediate's centre or within the reactants' and products' complexes, and a metal's uptake of water are all taken to be fast.", "barriers_and_rates": "The barrier is the largest rise in free energy along the path, from the separate reactants, their complex, or any intermediate that is reached before that rise's top. B3LYP-D4, with estimated thermal terms, judges which minima off the path are so reached. But where such a minimum seemed deep enough to raise the barrier, and its way in lay within about 30 kJ/mol of that top, ωB97M-V at 25 °C settles it for all methods. Every method's barrier is along the path that is lowest by ωB97M-V, which needn't be its own lowest. Rates are Eyring's, with no tunnelling or recrossing. The continuum is that of pure water at 25 °C at every temperature, which is a rough stand-in for a hot or concentrated bath, and its own entropy is counted in the energy. Bringing molecules together costs a gas's entropy here, so a barrier from the separate reactants probably grows too fast with temperature, by roughly 15 kJ/mol in 100 K, and these rates give no reliable activation energy."}, "known_errors": "These calculations missed their check against measurements, in every method. On 31 measured rates of molecules in water, ωB97M-V's barriers are 13 kJ/mol (17%) off on average, which is over a hundredfold in rate. It orders 49 of 53 clearly different pairs of molecules' rates rightly, but its differences are about as far off as the measured ones are large. Against 19 etch rates of Si, Ge and their compounds, each taken as one site's barrier, it's 27 kJ/mol (30%) off, and orders only 16 of 21 clear pairs rightly, so it doesn't predict selectivities. Its 22 activation energies are 30 kJ/mol (51%) too low on average. No molecule tested an oxidation, fluoride's attack on Si, or any bond of Si or Ge but Si–O, and nothing tested HfO₂, ZrO₂, a low-k film or any III–V compound but AlN. For Si–Si and Si–H bonds, ωB97M-V's barriers are 4 kJ/mol (5%) off on average against five etch rates of silicon, in baths with no oxidant. In our own tests, three new searches in place of the one, with an earlier and less thorough way of following them up, moved 102 barriers by 4 kJ/mol (6%) on average, 13 of them by over 10, and by at most 26. Converging and vibrating the structures again in a triple-zeta basis on every atom moved 21 smaller cases' barriers by 1.2 kJ/mol (1.4%) on average, and by at most 4. The forces leave out the grid's response. Adding it, on a finer grid, moved 34 structures' free energies by 0.3 kJ/mol on average (0.4% of a typical barrier), and by at most 3.", "separate_reactants": {"about": "The zero of every level is the cluster alone at 1 mol/L, and the etchant together with its waters at 1 mol/L, each in the continuum. The etchant's waters are arranged as in a further search, for forms with fewer hydrogen bonds, whose softer vibrations lower the free energy. ", "cluster": {"centre": "Si2", "centre's_charge": 1.68, "centre's_neighbours": [{"atoms": "Si2–Si5", "group": "SiH₂(P), which leaves", "length_ang": 2.33, "bond_order": 0.91, "charge": 0.33}, {"atoms": "Si2–F1", "group": "F", "length_ang": 1.605, "bond_order": 0.64, "charge": -0.58, "hydrogen_bonds_accepted": 0, "angle_from_the_leaving_atom": 113}, {"atoms": "Si2–F3", "group": "F", "length_ang": 1.604, "bond_order": 0.64, "charge": -0.58, "hydrogen_bonds_accepted": 0, "angle_from_the_leaving_atom": 113}, {"atoms": "Si2–F4", "group": "F", "length_ang": 1.605, "bond_order": 0.65, "charge": -0.57, "hydrogen_bonds_accepted": 0, "angle_from_the_leaving_atom": 116}], "highest_filled_eV": -9.61, "lowest_empty_eV": 0.805}, "etchant_with_its_waters": {"molecules": "HF₂⁻ + 3 H₂O", "highest_filled_eV": -11.33, "imaginary_modes_counted_as_real_per_cm": ["52i"]}}, "mechanism": "associative: the centre takes a new group, and the bond breaks afterwards", "lowest_path_found": [{"point": "held point 1", "what": "No lower saddle was found for this part, in which Si2–F7 forms. In its place this is the structure relaxed with Si2–F7 held apart, from which DFT falls to the bonded side when it's let go.", "force_left_on_that_bond_eV_per_ang": 0.14, "free_energy_at_25_C_kJ_per_mol": {"ωB97M-V": 37.7, "PBE0-D3(BJ)": 39.8, "r²SCAN-D4": 33.9, "LC-ωPBE-D3(BJ)": 41.3, "CCSD(T)": 42.8, "ωB97M-V in C-PCM": 38.6}, "energy_without_thermal_terms_by_ωB97M-V_kJ_per_mol": -30.7, "centre": "Si2", "centre's_charge": 1.67, "centre's_neighbours": [{"atoms": "Si2–Si5", "group": "SiH₂(P), which leaves", "length_ang": 2.333, "bond_order": 0.91, "charge": 0.33}, {"atoms": "Si2–F1", "group": "F", "length_ang": 1.606, "bond_order": 0.64, "charge": -0.57, "hydrogen_bonds_accepted": 0, "angle_from_the_leaving_atom": 116}, {"atoms": "Si2–F3", "group": "F", "length_ang": 1.609, "bond_order": 0.64, "charge": -0.58, "hydrogen_bonds_accepted": 0, "angle_from_the_leaving_atom": 112}, {"atoms": "Si2–F4", "group": "F", "length_ang": 1.604, "bond_order": 0.65, "charge": -0.58, "hydrogen_bonds_accepted": 0, "angle_from_the_leaving_atom": 115}, {"atoms": "Si2–F7", "group": "F", "length_ang": 3.275, "bond_order": 0, "charge": -0.63, "hydrogen_bonds_accepted": 3, "angle_from_the_leaving_atom": 68}]}, {"point": "intermediate 1", "what": "an adduct", "molecules": "Si₂H₄PF₄⁻ + HF + 3 H₂O", "free_energy_at_25_C_kJ_per_mol": {"ωB97M-V": -7.8, "PBE0-D3(BJ)": -6.7, "r²SCAN-D4": -13.9, "LC-ωPBE-D3(BJ)": -4.2, "CCSD(T)": 0.7, "ωB97M-V in C-PCM": -8.7}, "energy_without_thermal_terms_by_ωB97M-V_kJ_per_mol": -84.0, "centre": "Si2", "centre's_charge": 1.69, "centre's_neighbours": [{"atoms": "Si2–Si5", "group": "SiH₂(P), which leaves", "length_ang": 2.341, "bond_order": 0.87, "charge": 0.27}, {"atoms": "Si2–F1", "group": "F", "length_ang": 1.642, "bond_order": 0.59, "charge": -0.6, "hydrogen_bonds_accepted": 0, "angle_from_the_leaving_atom": 125}, {"atoms": "Si2–F3", "group": "F", "length_ang": 1.644, "bond_order": 0.59, "charge": -0.61, "hydrogen_bonds_accepted": 0, "angle_from_the_leaving_atom": 122}, {"atoms": "Si2–F4", "group": "F", "length_ang": 1.708, "bond_order": 0.5, "charge": -0.65, "hydrogen_bonds_accepted": 0, "angle_from_the_leaving_atom": 91}, {"atoms": "Si2–F8", "group": "F", "length_ang": 1.747, "bond_order": 0.45, "charge": -0.62, "hydrogen_bonds_accepted": 1, "angle_from_the_leaving_atom": 91}]}, {"point": "saddle 1", "what": "Between the two ends of its descents, Si2–F8 forms and H18 moves from F8 to O9.", "unstable_mode_per_cm": "140i", "that_mode_mostly_changes": ["Si2–F8", "O9–H18", "F8–H18"], "free_energy_at_25_C_kJ_per_mol": {"ωB97M-V": 12.7, "PBE0-D3(BJ)": 18.6, "r²SCAN-D4": 5.1, "LC-ωPBE-D3(BJ)": 20.0, "CCSD(T)": 29.1, "ωB97M-V in C-PCM": 11.0}, "energy_without_thermal_terms_by_ωB97M-V_kJ_per_mol": -65.2, "centre": "Si2", "centre's_charge": 1.7, "centre's_neighbours": [{"atoms": "Si2–Si5", "group": "SiH₂(P), which leaves", "length_ang": 2.36, "bond_order": 0.85, "charge": 0.27}, {"atoms": "Si2–F1", "group": "F", "length_ang": 1.666, "bond_order": 0.56, "charge": -0.62, "hydrogen_bonds_accepted": 0, "angle_from_the_leaving_atom": 157}, {"atoms": "Si2–F3", "group": "F", "length_ang": 1.661, "bond_order": 0.55, "charge": -0.63, "hydrogen_bonds_accepted": 0, "angle_from_the_leaving_atom": 104}, {"atoms": "Si2–F4", "group": "F", "length_ang": 1.736, "bond_order": 0.47, "charge": -0.62, "hydrogen_bonds_accepted": 1, "angle_from_the_leaving_atom": 90}, {"atoms": "Si2–F7", "group": "F", "length_ang": 1.704, "bond_order": 0.5, "charge": -0.65, "hydrogen_bonds_accepted": 0, "angle_from_the_leaving_atom": 90}, {"atoms": "Si2–F8", "group": "FH", "length_ang": 2.373, "bond_order": 0.15, "charge": -0.58, "hydrogen_bonds_accepted": 0, "angle_from_the_leaving_atom": 78}], "other_changing_bonds": [{"atoms": "F8–H18", "length_ang": 1.115, "bond_order": 0.43}, {"atoms": "O9–H18", "length_ang": 1.238, "bond_order": 0.39}]}, {"point": "intermediate 2", "what": "an adduct", "molecules": "Si₂H₄PF₅²⁻ + H₃O⁺ + 2 H₂O", "free_energy_at_25_C_kJ_per_mol": {"ωB97M-V": 1.4, "PBE0-D3(BJ)": 7.4, "r²SCAN-D4": -7.1, "LC-ωPBE-D3(BJ)": 8.8, "CCSD(T)": 19.3, "ωB97M-V in C-PCM": 6.2}, "energy_without_thermal_terms_by_ωB97M-V_kJ_per_mol": -88.1, "centre": "Si2", "centre's_charge": 1.73, "centre's_neighbours": [{"atoms": "Si2–Si5", "group": "SiH₂(P), which leaves", "length_ang": 2.398, "bond_order": 0.78, "charge": 0.2}, {"atoms": "Si2–F1", "group": "F", "length_ang": 1.701, "bond_order": 0.52, "charge": -0.65, "hydrogen_bonds_accepted": 0, "angle_from_the_leaving_atom": 176}, {"atoms": "Si2–F3", "group": "F", "length_ang": 1.712, "bond_order": 0.49, "charge": -0.66, "hydrogen_bonds_accepted": 0, "angle_from_the_leaving_atom": 93}, {"atoms": "Si2–F4", "group": "F", "length_ang": 1.756, "bond_order": 0.44, "charge": -0.62, "hydrogen_bonds_accepted": 1, "angle_from_the_leaving_atom": 91}, {"atoms": "Si2–F7", "group": "F", "length_ang": 1.717, "bond_order": 0.49, "charge": -0.66, "hydrogen_bonds_accepted": 0, "angle_from_the_leaving_atom": 91}, {"atoms": "Si2–F8", "group": "F", "length_ang": 1.796, "bond_order": 0.41, "charge": -0.6, "hydrogen_bonds_accepted": 1, "angle_from_the_leaving_atom": 88}]}, {"point": "saddle 2", "what": "Between the two ends of its descents, Si2–Si5 breaks.", "unstable_mode_per_cm": "50i", "that_mode_mostly_changes": ["Si2–Si5"], "free_energy_at_25_C_kJ_per_mol": {"ωB97M-V": 47.1, "PBE0-D3(BJ)": 51.7, "r²SCAN-D4": 34.8, "LC-ωPBE-D3(BJ)": 70.1, "CCSD(T)": 60.4, "ωB97M-V in C-PCM": 50.8}, "energy_without_thermal_terms_by_ωB97M-V_kJ_per_mol": -34.7, "centre": "Si2", "centre's_charge": 2.06, "centre's_neighbours": [{"atoms": "Si2–Si5", "group": "SiH₂(P), which leaves", "length_ang": 3.546, "bond_order": 0.1, "charge": -0.2}, {"atoms": "Si2–F1", "group": "F", "length_ang": 1.697, "bond_order": 0.51, "charge": -0.59, "hydrogen_bonds_accepted": 1, "angle_from_the_leaving_atom": 82}, {"atoms": "Si2–F3", "group": "F", "length_ang": 1.661, "bond_order": 0.56, "charge": -0.62, "hydrogen_bonds_accepted": 0, "angle_from_the_leaving_atom": 82}, {"atoms": "Si2–F4", "group": "F", "length_ang": 1.653, "bond_order": 0.57, "charge": -0.61, "hydrogen_bonds_accepted": 0, "angle_from_the_leaving_atom": 87}, {"atoms": "Si2–F7", "group": "F", "length_ang": 1.649, "bond_order": 0.57, "charge": -0.61, "hydrogen_bonds_accepted": 0, "angle_from_the_leaving_atom": 69}, {"atoms": "Si2–F8", "group": "F", "length_ang": 1.626, "bond_order": 0.59, "charge": -0.61, "hydrogen_bonds_accepted": 0, "angle_from_the_leaving_atom": 171}]}, {"point": "intermediate 3", "what": "an intermediate with the bond broken and a new group on the centre", "molecules": "SiF₅⁻ + SiH₄P⁻ + H₃O⁺ + 2 H₂O", "free_energy_at_25_C_kJ_per_mol": {"ωB97M-V": 30.7, "PBE0-D3(BJ)": 32.4, "r²SCAN-D4": 18.7, "LC-ωPBE-D3(BJ)": 52.6, "CCSD(T)": 38.6, "ωB97M-V in C-PCM": 30.9}, "energy_without_thermal_terms_by_ωB97M-V_kJ_per_mol": -45.0, "centre": "Si2", "centre's_charge": 2.1, "centre's_neighbours": [{"atoms": "Si2–Si5", "group": "SiH₂(P), which leaves", "length_ang": 4.571, "bond_order": 0, "charge": -0.19}, {"atoms": "Si2–F1", "group": "F", "length_ang": 1.625, "bond_order": 0.6, "charge": -0.6, "hydrogen_bonds_accepted": 0, "angle_from_the_leaving_atom": 62}, {"atoms": "Si2–F3", "group": "F", "length_ang": 1.625, "bond_order": 0.61, "charge": -0.6, "hydrogen_bonds_accepted": 0, "angle_from_the_leaving_atom": 61}, {"atoms": "Si2–F4", "group": "F", "length_ang": 1.668, "bond_order": 0.55, "charge": -0.64, "hydrogen_bonds_accepted": 0, "angle_from_the_leaving_atom": 79}, {"atoms": "Si2–F7", "group": "F", "length_ang": 1.715, "bond_order": 0.49, "charge": -0.6, "hydrogen_bonds_accepted": 1, "angle_from_the_leaving_atom": 101}, {"atoms": "Si2–F8", "group": "F", "length_ang": 1.625, "bond_order": 0.61, "charge": -0.6, "hydrogen_bonds_accepted": 0, "angle_from_the_leaving_atom": 170}]}, {"point": "saddle 3", "what": "Between the two ends of its descents, H17 moves from O10 to Si5 and H21 moves from O11 to O10.", "unstable_mode_per_cm": "652i", "that_mode_mostly_changes": ["O11–H21", "O10–H21"], "free_energy_at_25_C_kJ_per_mol": {"ωB97M-V": 25.7, "PBE0-D3(BJ)": 25.2, "r²SCAN-D4": 9.0, "LC-ωPBE-D3(BJ)": 44.2, "CCSD(T)": 34.8, "ωB97M-V in C-PCM": 25.6}, "energy_without_thermal_terms_by_ωB97M-V_kJ_per_mol": -42.7, "note": "By ωB97M-V, with the thermal terms, it lies under a neighbouring minimum, and so is no barrier from that side.", "centre": "Si2", "centre's_charge": 2.1, "centre's_neighbours": [{"atoms": "Si2–Si5", "group": "SiH₂(P), which leaves", "length_ang": 5.356, "bond_order": 0, "charge": -0.14}, {"atoms": "Si2–F1", "group": "F", "length_ang": 1.669, "bond_order": 0.55, "charge": -0.64, "hydrogen_bonds_accepted": 0, "angle_from_the_leaving_atom": 88}, {"atoms": "Si2–F3", "group": "F", "length_ang": 1.627, "bond_order": 0.61, "charge": -0.6, "hydrogen_bonds_accepted": 0, "angle_from_the_leaving_atom": 157}, {"atoms": "Si2–F4", "group": "F", "length_ang": 1.706, "bond_order": 0.5, "charge": -0.61, "hydrogen_bonds_accepted": 1, "angle_from_the_leaving_atom": 92}, {"atoms": "Si2–F7", "group": "F", "length_ang": 1.626, "bond_order": 0.6, "charge": -0.6, "hydrogen_bonds_accepted": 0, "angle_from_the_leaving_atom": 83}, {"atoms": "Si2–F8", "group": "F", "length_ang": 1.626, "bond_order": 0.6, "charge": -0.6, "hydrogen_bonds_accepted": 0, "angle_from_the_leaving_atom": 38}], "other_changing_bonds": [{"atoms": "Si5–H17", "length_ang": 2.115, "bond_order": 0.29}, {"atoms": "O10–H17", "length_ang": 1.063, "bond_order": 0.6}, {"atoms": "O10–H21", "length_ang": 1.199, "bond_order": 0.43}, {"atoms": "O11–H21", "length_ang": 1.22, "bond_order": 0.41}]}, {"point": "the products' complex", "molecules": "SiH₂OF₅⁻ + SiH₅P + 2 H₂O", "free_energy_at_25_C_kJ_per_mol": {"ωB97M-V": -145.7, "PBE0-D3(BJ)": -115.4, "r²SCAN-D4": -143.3, "LC-ωPBE-D3(BJ)": -125.4, "CCSD(T)": -136.3, "ωB97M-V in C-PCM": -145.3}, "energy_without_thermal_terms_by_ωB97M-V_kJ_per_mol": -227.8, "centre": "Si2", "centre's_charge": 2.01, "centre's_neighbours": [{"atoms": "Si2–Si5", "group": "SiH₃(P), which leaves", "length_ang": 4.82, "bond_order": 0, "charge": 0.57}, {"atoms": "Si2–F1", "group": "F", "length_ang": 1.688, "bond_order": 0.52, "charge": -0.65, "hydrogen_bonds_accepted": 0}, {"atoms": "Si2–F3", "group": "F", "length_ang": 1.677, "bond_order": 0.54, "charge": -0.64, "hydrogen_bonds_accepted": 0}, {"atoms": "Si2–F4", "group": "F", "length_ang": 1.683, "bond_order": 0.52, "charge": -0.63, "hydrogen_bonds_accepted": 0}, {"atoms": "Si2–F7", "group": "F", "length_ang": 1.687, "bond_order": 0.52, "charge": -0.65, "hydrogen_bonds_accepted": 0}, {"atoms": "Si2–F8", "group": "F", "length_ang": 1.718, "bond_order": 0.48, "charge": -0.62, "hydrogen_bonds_accepted": 1}, {"atoms": "Si2–O10", "group": "OH₂", "length_ang": 1.915, "bond_order": 0.38, "charge": -0.7, "hydrogen_bonds_accepted": 0}]}], "barrier": {"at_25_C_kJ_per_mol": {"ωB97M-V": 54.8, "PBE0-D3(BJ)": 58.4, "r²SCAN-D4": 48.8, "LC-ωPBE-D3(BJ)": 74.3, "CCSD(T)": 60.4, "ωB97M-V in C-PCM": 59.5}, "range_over_the_methods_kJ_per_mol": 25.5, "that_range_as_percent_of_ωB97M-V's_barrier": 47, "by_ωB97M-V_it_runs": "from intermediate 1 to saddle 2", "its_parts_by_ωB97M-V_kJ_per_mol": {"energy_in_a_vacuum": 83.4, "the_continuum": -34.1, "zero_point_energy": 0.1, "thermal_enthalpy": -4.0, "minus_T_times_entropy": 9.4}, "the_same_rise_by_the_structures'_B3LYP-D4_kJ_per_mol": 73.1}, "rates": [{"celsius": 25, "barrier_by_ωB97M-V_kJ_per_mol": 54.8, "log10_of_the_rate_per_second_with_1_mol_per_L_of_etchant": {"ωB97M-V": 3.2, "PBE0-D3(BJ)": 2.6, "r²SCAN-D4": 4.2, "LC-ωPBE-D3(BJ)": -0.2, "CCSD(T)": 2.2, "ωB97M-V in C-PCM": 2.4}, "log10_of_the_dilute_rate_constant_from_the_separate_reactants_by_ωB97M-V_L_per_mol_s": 4.6}, {"celsius": 80, "barrier_by_ωB97M-V_kJ_per_mol": 60.5, "log10_of_the_rate_per_second_with_1_mol_per_L_of_etchant": {"ωB97M-V": 3.9, "PBE0-D3(BJ)": 3.2, "r²SCAN-D4": 5.4, "LC-ωPBE-D3(BJ)": 0.5, "CCSD(T)": 1.9, "ωB97M-V in C-PCM": 3.4}}], "another_path": {"mechanism": "associative: the centre takes a new group, and the bond breaks afterwards", "points": ["held point 1", "intermediate 1", "saddle 1", "intermediate 2", {"point": "saddle 4", "what": "Between the two ends of its descents, Si2–Si5 breaks and H20 moves from O10 to Si5.", "unstable_mode_per_cm": "63i", "that_mode_mostly_changes": ["Si2–Si5"], "free_energy_at_25_C_kJ_per_mol": {"ωB97M-V": 49.3, "PBE0-D3(BJ)": 54.8, "r²SCAN-D4": 37.3, "LC-ωPBE-D3(BJ)": 71.2, "CCSD(T)": 62.4, "ωB97M-V in C-PCM": 51.8}, "energy_without_thermal_terms_by_ωB97M-V_kJ_per_mol": -31.7, "centre": "Si2", "centre's_charge": 2.04, "centre's_neighbours": [{"atoms": "Si2–Si5", "group": "SiH₂(P), which leaves", "length_ang": 3.362, "bond_order": 0.13, "charge": -0.16}, {"atoms": "Si2–F1", "group": "F", "length_ang": 1.689, "bond_order": 0.52, "charge": -0.6, "hydrogen_bonds_accepted": 1, "angle_from_the_leaving_atom": 86}, {"atoms": "Si2–F3", "group": "F", "length_ang": 1.663, "bond_order": 0.56, "charge": -0.62, "hydrogen_bonds_accepted": 0, "angle_from_the_leaving_atom": 79}, {"atoms": "Si2–F4", "group": "F", "length_ang": 1.657, "bond_order": 0.56, "charge": -0.62, "hydrogen_bonds_accepted": 0, "angle_from_the_leaving_atom": 87}, {"atoms": "Si2–F7", "group": "F", "length_ang": 1.656, "bond_order": 0.56, "charge": -0.61, "hydrogen_bonds_accepted": 0, "angle_from_the_leaving_atom": 71}, {"atoms": "Si2–F8", "group": "F", "length_ang": 1.633, "bond_order": 0.58, "charge": -0.61, "hydrogen_bonds_accepted": 0, "angle_from_the_leaving_atom": 171}], "other_changing_bonds": [{"atoms": "Si5–H20", "length_ang": 2.236, "bond_order": 0.18}, {"atoms": "O10–H20", "length_ang": 1.028, "bond_order": 0.67}]}, "the products' complex"], "barrier_at_25_C_kJ_per_mol": {"ωB97M-V": 57.0, "PBE0-D3(BJ)": 61.4, "r²SCAN-D4": 51.2, "LC-ωPBE-D3(BJ)": 75.4, "CCSD(T)": 62.4, "ωB97M-V in C-PCM": 60.5}}, "net_reaction": {"about": "That bond's reaction with the neutral reagent, between separate molecules in the continuum with no explicit water, each at 1 mol/L but for water, which is pure. Against eight measured equilibria, ωB97M-V's net reactions are 28 kJ/mol (109%) too favourable for the four in which HF replaces a borate's OH, and 6 (47%) off on average for the rest. Against the NBS tables (Wagman et al., J. Phys. Chem. Ref. Data 11, Suppl. 2, 1982), ωB97M-V in SMD hydrates a lone HF 14 kJ/mol (43%) too weakly, and a water 4 kJ/mol (16%) too strongly, which by itself makes the side with HF too high.", "smiles": "F + F[Si](F)(F)[SiH2]P >> F[Si](F)(F)F + [SiH3]P", "free_energy_at_25_C_kJ_per_mol": {"ωB97M-V": -130.0, "PBE0-D3(BJ)": -111.3, "r²SCAN-D4": -130.8, "LC-ωPBE-D3(BJ)": -114.5, "CCSD(T)": -132.4, "ωB97M-V in C-PCM": -132.8}, "energy_without_thermal_terms_by_ωB97M-V_kJ_per_mol": -120.9}, "other_saddles_or_held_points": {"about": "These are the structures' own B3LYP-D4 energies, with no thermal terms, above the separate reactants. None is on the paths above.", "list": [{"between": ["intermediate 1", "an adduct"], "is_a_saddle": true, "energy_kJ_per_mol": -52.9, "changing_bonds_ang": ["Si–O 2.44"]}, {"between": ["the products' complex", "an adduct"], "is_a_saddle": true, "energy_kJ_per_mol": 23.7, "changing_bonds_ang": ["Si–Si 3.61", "F–H 1.09", "O–H 1.03", "O–H 1.27"]}]}, "starts_in_the_search": 7146, "series": ["SiF₃ bound to a substituted Si, in which what changes is the group that leaves", "SiF₃–SiH₂PH₂ with each etchant"], "structures_ang": {"the separate cluster": ["F 1.701 1.637 0.075", "Si 0.155 1.403 0.437", "F -0.658 2.142 -0.732", "F -0.099 2.301 1.743", "Si -0.391 -0.852 0.641", "P 0.024 -1.942 -1.301", "H 0.437 -1.407 1.738", "H -1.831 -0.932 0.984", "H 1.312 -1.366 -1.476", "H -0.649 -0.984 -2.107"], "held point 1": ["F 2.778 -0.593 0.567", "Si 1.816 -1.865 0.378", "F 2.580 -3.051 1.151", "F 1.955 -2.267 -1.169", "Si -0.378 -1.594 1.121", "P -1.889 -2.369 -0.375", "F 0.252 0.489 -1.278", "F 1.240 0.252 -3.378", "O -1.404 2.797 1.450", "O -2.284 1.272 -0.792", "O 1.110 2.226 0.495", "H -0.596 -0.176 1.466", "H -0.487 -2.422 2.350", "H -1.291 -3.658 -0.448", "H -1.226 -1.859 -1.520", "H 0.846 1.553 -0.185", "H -1.539 3.752 1.367", "H 0.808 0.352 -2.453", "H -1.390 0.942 -1.035", "H -2.107 1.832 -0.007", "H 1.670 1.740 1.119", "H -0.465 2.646 1.175"], "intermediate 1": ["F -3.380 -1.711 2.126", "Si -1.981 -1.637 1.269", "F -0.682 -2.124 2.151", "F -2.212 -3.236 0.714", "Si -1.780 -0.874 -0.935", "P 0.317 -1.283 -1.736", "F 2.521 0.462 1.399", "F -1.732 -0.018 1.877", "O 0.408 1.584 1.506", "O 2.951 1.329 -1.209", "O 0.472 2.534 -1.017", "H -2.712 -1.573 -1.862", "H -2.011 0.588 -1.081", "H 0.991 -0.928 -0.539", "H 0.283 -2.674 -1.439", "H -0.355 0.980 1.646", "H 0.307 1.956 0.587", "H 1.587 0.917 1.475", "H 2.920 0.568 -1.809", "H 2.915 0.938 -0.311", "H -0.168 2.093 -1.596", "H 1.342 2.108 -1.218"], "saddle 1": ["F 0.935 -0.219 2.769", "Si -0.322 0.630 2.081", "F -1.487 0.317 3.222", "F -0.685 -0.800 1.167", "Si -1.432 1.953 0.473", "P -1.767 0.824 -1.482", "F 0.255 2.041 2.841", "F 1.398 1.027 0.495", "O 2.218 -0.786 -0.761", "O 0.975 -2.802 0.481", "O 0.901 -0.488 -3.069", "H -0.682 3.180 0.084", "H -2.758 2.441 0.968", "H -2.691 1.717 -2.087", "H -2.746 -0.082 -0.999", "H 1.772 -0.729 -1.653", "H 1.447 -3.176 1.240", "H 1.787 0.165 -0.095", "H 1.852 -1.609 -0.328", "H 0.329 -2.168 0.864", "H 0.644 -1.324 -3.489", "H 0.059 -0.113 -2.723"], "intermediate 2": ["F 0.872 -0.236 2.994", "Si -0.138 0.691 1.985", "F -1.456 0.466 3.054", "F -0.561 -0.792 1.144", "Si -1.432 1.978 0.430", "P -1.839 0.799 -1.493", "F 0.352 2.118 2.805", "F 1.264 0.880 0.878", "O 2.170 -0.822 -0.751", "O 0.995 -2.787 0.380", "O 0.910 -0.384 -2.933", "H -0.738 3.199 -0.096", "H -2.751 2.499 0.918", "H -2.827 1.614 -2.106", "H -2.746 -0.151 -0.957", "H 1.684 -0.670 -1.649", "H 1.496 -3.192 1.105", "H 1.839 -0.104 -0.117", "H 1.798 -1.694 -0.350", "H 0.362 -2.161 0.808", "H 0.716 -1.202 -3.419", "H 0.030 -0.049 -2.631"], "saddle 2": ["F -0.335 -0.786 -1.807", "Si 0.847 0.227 -2.483", "F 2.074 1.328 -2.688", "F -0.204 1.483 -2.266", "Si 1.720 0.653 0.928", "P 1.133 -1.469 1.670", "F 1.966 -0.893 -2.018", "F 0.590 -0.167 -4.040", "O -2.285 -0.069 -0.171", "O -1.192 2.132 0.408", "O -2.121 -1.540 1.900", "H 1.823 1.252 2.326", "H 3.210 0.504 0.669", "H 2.248 -1.983 2.387", "H 1.372 -2.220 0.491", "H -1.621 -0.426 -0.816", "H -2.246 -0.666 0.676", "H -1.235 2.678 -0.395", "H -1.141 -1.613 2.033", "H -0.248 1.787 0.413", "H -2.452 -1.082 2.691", "H -1.905 0.871 0.092"], "intermediate 3": ["F 0.257 -1.149 -1.961", "Si 0.095 0.116 -2.968", "F 0.280 1.638 -2.432", "F 1.707 0.031 -3.386", "Si 2.097 0.832 1.078", "P 1.494 -1.215 2.004", "F -1.563 0.202 -2.535", "F -0.354 -0.139 -4.509", "O -0.911 2.144 0.978", "O -2.265 0.264 -0.004", "O -1.485 -1.983 0.903", "H 3.439 1.085 1.751", "H 2.631 0.256 -0.223", "H 1.279 -0.809 3.348", "H 2.683 -1.947 2.273", "H -1.175 2.342 1.891", "H 0.060 1.853 1.041", "H -1.701 1.038 0.429", "H -1.951 -0.642 0.388", "H -2.056 0.251 -0.975", "H -2.006 -2.276 1.668", "H -0.556 -1.891 1.242"], "saddle 3": ["F 3.071 -1.383 -1.574", "Si 1.989 -2.088 -0.516", "F 2.651 -3.551 -0.777", "F 0.885 -2.812 0.565", "Si -1.258 2.088 -1.355", "P 0.893 2.152 -0.494", "F 2.531 -1.157 0.702", "F 0.736 -1.595 -1.427", "O 0.142 0.823 2.436", "O -2.420 -0.723 -0.452", "O -1.129 -1.304 1.511", "H -1.768 3.312 -0.615", "H -1.096 2.709 -2.732", "H 1.529 1.228 -1.362", "H 1.508 3.308 -1.046", "H 0.485 1.319 1.656", "H -2.079 0.215 -0.817", "H -0.669 -0.483 1.870", "H -0.453 1.446 2.883", "H -3.351 -0.592 -0.201", "H -1.786 -1.001 0.528", "H -0.411 -1.911 1.217"], "the products' complex": ["F 2.599 0.795 1.778", "Si 1.062 0.142 2.026", "F 0.505 1.536 2.773", "F 0.590 0.634 0.488", "Si -0.009 1.586 -2.446", "P -1.919 1.674 -1.216", "F 1.584 -0.563 3.468", "F -0.460 -0.626 2.232", "O -2.079 -1.454 0.214", "O 1.679 -1.457 1.172", "O 0.269 -2.391 -0.799", "H 0.574 0.226 -2.380", "H 1.005 2.580 -2.017", "H -1.422 2.508 -0.185", "H -2.524 2.720 -1.961", "H -1.576 -1.114 0.986", "H 1.831 -2.195 1.785", "H -0.375 1.857 -3.861", "H -2.322 -0.648 -0.280", "H 1.135 -1.819 0.390", "H -0.643 -2.084 -0.558", "H 0.494 -1.905 -1.608"], "saddle 4": ["F -0.072 -0.999 -1.965", "Si 0.901 0.272 -2.504", "F 1.890 1.606 -2.601", "F -0.398 1.279 -2.297", "Si 1.609 0.767 0.745", "P 1.458 -1.216 1.933", "F 2.214 -0.647 -2.088", "F 0.788 -0.053 -4.100", "O -2.609 -0.670 -1.099", "O -1.587 0.933 0.593", "O -1.623 -0.331 2.832", "H 1.638 1.677 1.964", "H 3.066 0.866 0.358", "H 2.745 -1.458 2.487", "H 1.589 -2.143 0.867", "H -3.192 -0.238 -1.743", "H -1.780 -0.868 -1.586", "H -1.650 0.469 1.509", "H -0.732 -0.752 2.820", "H -0.586 0.945 0.357", "H -1.618 0.249 3.611", "H -2.052 0.313 -0.095"]}, "run_times": ["search by a learned potential (OrbMol-v2) plus a model of solvation, 2 runs (12 to 22 atoms): 333 to 1,686 s each on 16 vCPUs (AMD EPYC, Intel Xeon).", "convergence of saddles, with the descents to their ends, by B3LYP-D4 in C-PCM water, in PySCF, 7 runs (22 atoms): 447 to 830 s each on 8 vCPUs (AMD EPYC, Intel Xeon).", "relaxation of the lowest candidates by B3LYP-D4 in C-PCM water, in PySCF, 6 runs (22 atoms): 95 to 1,046 s each on 8 vCPUs (AMD EPYC, Intel Xeon).", "vibrations by B3LYP-D4 in C-PCM water, in PySCF, 9 runs (22 atoms): 460 to 988 s each on 16 vCPUs (AMD EPYC, Intel Xeon).", "def2-TZVPD single points in PySCF, in four functionals in SMD water, and in ωB97M-V also in C-PCM and a vacuum, 15 runs (2 to 22 atoms): 11 to 932 s each on 4 vCPUs (AMD EPYC, Intel Xeon).", "search by a learned potential (OrbMol-v2) plus a model of solvation, 4 runs (2 to 10 atoms): 11 to 28 s each on 4 vCPUs (AMD EPYC, Intel Xeon).", "relaxation of the lowest candidates by B3LYP-D4 in C-PCM water, in PySCF, 5 runs (2 to 12 atoms): 12 to 105 s each on 4 vCPUs (AMD EPYC, Intel Xeon).", "vibrations by B3LYP-D4 in C-PCM water, in PySCF, 5 runs (2 to 12 atoms): 7 to 189 s each on 4 vCPUs (AMD EPYC)."]}